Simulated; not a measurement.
{"formula": "Ca2MgIrO6", "space_group": "C2/m", "property": "effective masses", "method": {"name": "r²SCAN without spin–orbit coupling or phonons, as the bare bands' conductivity masses, averaged over each edge's carriers at 300 K", "program": "The DFT code and BoltzTraP2 26.3.1", "known_error": "We have no test on magnets, whose masses depend strongly on the functional."}, "notes": ["A carrier's mass is the harmonic mean over directions.", "The distance to the next band is the least at one k-point, among the states within 0.1 eV of the edge.", "The masses are averaged over magnetic domains.", "Spin–orbit coupling on its heavy atoms can change the masses markedly.", "The moments are held in their order, which a real crystal may have lost at 300 K. Another order, even of nearly the same energy, can halve or double a heavy mass.", "The remaining notes are on the crystal's structure and ground state.", "The magnetic orders were compared without spin–orbit coupling, which is strong on Ir, and can change which is lowest.", "r²SCAN can choose the wrong magnetic order, or give one to a crystal that really has none."], "caution": "Some of these results are doubtful; see the notes after them.", "structure": {"cell": {"a": 9.408, "b": 5.45, "c": 5.49, "beta": 125.09}, "sites": [["Ca", "4i", 0.2491, 0, 0.7332], ["Mg", "2a", 0, 0, 0], ["Ir", "2d", 0, 0.5, 0.5], ["O", "4i", 0.2602, 0, 0.1656], ["O", "8j", 0.0523, 0.2546, 0.3112]], "relaxed_in": "r²SCAN", "starting_structure": "a calculated one from the Alexandria database"}, "values": {"electron_mass_mₑ": 1.2, "electron_masses_by_direction_mₑ": {"normal to the bc plane": 0.81, "along c": 1.5, "along b": 1.5}, "electron_density_of_states_mass_mₑ": 2.1, "effective_density_of_conduction_states_at_300_K_per_cm3": 7.8e+19, "distance_to_the_next_conduction_band_of_its_spin_eV": 0.36, "hole_mass_mₑ": 2.4, "hole_masses_by_direction_mₑ": {"at 21° from [101]": 1.6, "along b": 2.7, "at 14° from [10−1]": 3.7}, "hole_density_of_states_mass_mₑ": 2.3, "effective_density_of_valence_states_at_300_K_per_cm3": 9e+19, "distance_to_the_next_valence_band_of_its_spin_eV": 0.25}, "ground_state": {"method": "r²SCAN", "program": "dft", "energy_above_hull_meV_per_atom": 20, "magnetic_order": "antiferromagnetic"}, "notes_on_the_results": {"notes": ["The gap of these bands, 0.44 eV, is well under HSE06's, 1.59, but HSE06 can overstate the gaps of such compounds, so either may be the nearer.", "The real crystal may be a metal, without these band edges.", "The magnetic cell is twice as large as the crystal's primitive cell. That folds the bands, so the next band can be the same one, brought from another wavevector.", "The remaining notes are on the crystal's structure and ground state.", "The crystal's relaxation began in space group R-3 with 10 atoms in the primitive cell, and didn't keep that symmetry.", "The crystal lies 20 meV per atom above another structure of this formula, one from Alexandria in space group P2_1/c.", "Without a U, the gap in r²SCAN of a compound with moments on an open d shell can be several times too narrow."]}, "run_times": {"this_property": ["r²SCAN single point with band energies, 5 runs (20 atoms, 168 k-points, spin-polarised): from 29 s (bands at 110 k-points) to 64 s (bands at 320 k-points) on 16 vCPUs, summing to 4.1 min.", "BoltzTraP2, band interpolation and Boltzmann transport (20 atoms, 12 bands, 634 irreducible k-points): 15 s on 4 vCPUs (AMD EPYC).", "Together these used 67 vCPU-minutes."]}}